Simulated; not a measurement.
{"formula": "Sr2Ca4La", "space_group": "P3m1", "property": "Bader charges", "method": {"name": "r²SCAN, with Bader's analysis of the density", "program": "our DFT code", "known_error": "In our tests on over 100 crystals, our DFT code's and VASP's mean charges of an element differed by 0.01 e in the median, and by about 0.3 e at most, in perchlorates, where our DFT code's match a calculation with all the electrons."}, "notes": ["A Bader charge is not an oxidation state: in a salt it's usually smaller, and in an alloy it also counts how the atoms share the space.", "Our own script averages the atoms' charges, and gives any maximum of the density on a bond between two like atoms of a non-metal or metalloid to those atoms.", "Electrons between the atoms, as in an electride, count as an atom's unless the density has a maximum there.", "The remaining notes are on the crystal's structure and ground state.", "r²SCAN can give a metal moments that are too large, or that the real one lacks, and can choose the wrong order."], "caution": "Some of these results are doubtful; see the notes after them.", "structure": {"cell": {"a": 4.026, "c": 23.008}, "sites": [["Sr", "1a", 0, 0, 0], ["Sr", "1a", 0, 0, 0.294], ["Ca", "1b", "1/3", "2/3", 0.146], ["Ca", "1b", "1/3", "2/3", 0.4397], ["Ca", "1c", "2/3", "1/3", 0.5796], ["Ca", "1c", "2/3", "1/3", 0.8509], ["La", "1a", 0, 0, 0.7147]], "relaxed_in": "r²SCAN", "starting_structure": "a calculated one from the Alexandria database"}, "values": {"mean_charges_e": {"Sr": 0.48, "Ca": null, "La": -1.07}, "mean_basin_volumes_Å3": {"Sr": 39.9, "Ca": null, "La": 65.7}, "electrons_outside_the_atoms_per_formula_unit": null}, "ground_state": {"method": "r²SCAN", "program": "our DFT code", "energy_above_hull_meV_per_atom": null, "magnetic_order": "antiferromagnetic"}, "notes_on_the_results": {"notes": ["The density has maxima away from the nuclei, whose 1.86 electrons per formula unit belong to no atom.", "Some are so faint that a small change of the density could remove them. Ca has +0.49 e with them and about +0.38 without, so its charge is not settled.", "For the same reason we give no value for Ca's mean volume.", "The basins leave out 11% of the cell, where the density is under 0.001 electrons per bohr³ or belongs to no atom."]}, "run_times": {"this_property": ["Our DFT code, r²SCAN single point with Bader charges (14 atoms, 144 k-points, spin-polarised): 82 s on 16 vCPUs (Intel Xeon)."]}}